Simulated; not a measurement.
{"formula": "YFeO3", "space_group": "Pnma", "property": "the optical frequencies, with the atoms that move in each", "method": {"name": "lattice dynamics at Γ, starting from the crystal as relaxed in PBEsol", "program": "our DFT code", "run_in": "PBEsol", "as_run": ["Our DFT code calculated the vibrations at Γ by perturbation theory in PBEsol, for the relaxed crystal, in its magnetic order."], "in_general": "The harmonic frequencies at the zone centre of the primitive cell are calculated in the ground state's own method and magnetic order, for a metal or an insulator. They leave out the longitudinal shift, anharmonicity and the rest of the zone, so they can't show that a crystal is stable. Against 15 or more crystals' measurements, r²SCAN's and HSE06's highest frequency was typically 2 or 3% off, more if soft. Our DFT code gives the force constants, or VASP the forces on displaced atoms, from which our own scripts take them. The scripts impose the crystal's symmetry and the acoustic sum rule, and find the modes."}, "notes": ["Our DFT code calculated the vibrations at Γ by perturbation theory in PBEsol, for the relaxed crystal, in its magnetic order."], "structure": {"cell": {"a": 5.601, "b": 7.512, "c": 5.21}, "sites": [["Y", "4c", 0.0741, 0.25, 0.479], ["Fe", "4a", 0, 0, 0], ["O", "4c", 0.4606, 0.25, 0.6124], ["O", "8d", 0.1936, 0.5572, 0.6915]], "relaxed_in": "PBEsol", "starting_structure": "a measured one from the Crystallography Open Database"}, "values": {"lowest_optical_vibration_at_Γ_in_cm⁻¹": 85, "highest_vibration_at_Γ_without_the_longitudinal_shift_in_cm⁻¹": 557}, "notes_on_the_results": {"notes": ["Optical vibrations at Γ in cm⁻¹, each with the element that has the largest share of its kinetic energy: 85 (60% Y), 103 (60% Y), 112 (55% Y), 140 (94% Y), 144 (89% Fe), 147 (94% Y), 154 (74% O), 154 (64% Fe), 161 (91% Y), 170 (72% Y), 175 (70% Fe), 175 (81% Y), 175 (81% Fe), 192 (44% Fe), 199 (51% O), 202 (51% O), 211 (83% Fe), 211 (95% Y), 228 (52% O), 261 (67% Fe), 268 (82% O), 268 (81% O), 275 (87% Fe), 277 (70% Fe), 280 (65% Fe), 298 (64% O), 308 (95% O), 310 (92% O), 323 (89% O), 324 (99% O), 327 (40% O), 332 (88% O), 336 (98% O), 345 (97% O), 346 (62% Fe), 346 (81% O), 348 (100% O), 358 (100% O), 379 (96% O), 383 (84% O), 409 (87% O), 423 (96% O), 454 (100% O), 469 (98% O), 469 (95% O), 480 (98% O), 482 (99% O), 493 (99% O), 499 (97% O), 500 (93% O), 514 (97% O), 516 (90% O), 517 (100% O), 519 (96% O), 526 (97% O), 533 (100% O), 557 (100% O). In a polar crystal these are the transverse frequencies.", "Each element's frequency in cm⁻¹, if one of its atoms moved in every primitive cell, all in step, with the other atoms held, as a root mean square over sites and directions: Y 191, Fe 236 and O 399. The root mean square of all the frequencies at Γ, with the three acoustic ones as zero, is 338 cm⁻¹."]}, "run_times": {"this_calculation": ["Our DFT code, PBEsol DFPT Γ-point phonons with their ground state (20 atoms, 200 k-points, spin-polarised): 16 min on 16 vCPUs (AMD EPYC)."]}}